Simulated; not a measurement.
{"formula": "Rb3AgMg2Cl8", "space_group": "P-3m1", "property": "spin–orbit splittings at the band edges", "method": {"name": "r²SCAN with spin–orbit coupling", "program": "dft", "known_error": "In our tests on 11 semiconductors with no atom heavier than tellurium, r²SCAN's split-off energies were typically 5% under the measured ones (in Carrier and Wei, arXiv:cond-mat/0403409), while its gaps are usually too narrow, and its spin splittings have had only one test against measurement (Sakano et al., arXiv:1205.3005)."}, "notes": ["The bands, and so the gap, were made self-consistent with spin–orbit coupling, with no atom moved.", "The crystal has an inversion, which with time reversal keeps every level twofold, so no band's spins are split.", "The remaining notes are on the crystal's structure and ground state.", "r²SCAN+rVV10 puts Cu's and Ag's filled d levels too high, so such a compound's gap is typically 1 to 2 eV too narrow, and can close."], "values": {"r²SCAN_gap_without_the_coupling_eV": 4.17, "r²SCAN_gap_with_the_coupling_eV": 4.14, "valence_top_at": "Γ", "conduction_bottom_at": "Γ", "valence_spin_splitting_meV": 0, "valence_spin_splitting_coefficient_α_eV_Å": 0, "conduction_spin_splitting_meV": 0, "conduction_spin_splitting_coefficient_α_eV_Å": 0}, "structure": {"cell": {"a": 7.16, "c": 9.204}, "sites": [["Rb", "1a", 0, 0, 0], ["Rb", "2d", "1/3", "2/3", 0.3877], ["Ag", "1b", 0, 0, 0.5], ["Mg", "2d", "1/3", "2/3", 0.8035], ["Cl", "2d", "1/3", "2/3", 0.0504], ["Cl", "6i", 0.165, 0.835, 0.6908]], "relaxed_in": "r²SCAN+rVV10", "starting_structure": "a calculated one from the Alexandria database"}, "ground_state": {"method": "r²SCAN+rVV10", "program": "dft", "energy_above_hull_meV_per_atom": 71, "magnetic_order": "none"}, "notes_on_the_results": {"notes": ["Without the coupling, neither edge is a threefold level that lies clear of the other bands, so no split-off energy is given."]}, "run_times": {"this_property": ["r²SCAN single point, 2 runs (14 atoms): 11 s (36 k-points) and 14 s (108 k-points) on 4 vCPUs (Intel Xeon).", "r²SCAN single point with band energies, 2 runs (14 atoms, 36 k-points): 13 s (bands at 9 k-points) and 19 s (bands at 25 k-points) on 4 vCPUs (Intel Xeon).", "r²SCAN+SOC single point with band energies (14 atoms, 36 k-points, with a search for the band edges over many further k-points): 6 s on 16 vCPUs (AMD EPYC).", "Together these used 5.4 vCPU-minutes."]}}